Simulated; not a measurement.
{"formula": "NaAgMg2Br6", "space_group": "C2/c", "property": "electric field gradients and quadrupole couplings", "method": {"name": "r²SCAN+rVV10", "program": "dft", "known_error": "In our tests on 74 crystals, 83 quadrupole couplings of various elements lay typically 10% from the measured ones, and within 25% four times in five, though small ones can be far off."}, "notes": ["The gradients are for atoms at rest. Vzz is the tensor's principal value of largest size. A coupling is the size of eQVzz/h, for the isotope's tabulated quadrupole moment Q (Stone, IAEA, INDC(NDS)-0833, 2021). A site's number counts its element's sites in the structure's order.", "The remaining notes are on the crystal's structure and ground state.", "r²SCAN+rVV10 puts Cu's and Ag's filled d levels too high, so such a compound's gap is typically 1 to 2 eV too narrow, and can close."], "structure": {"cell": {"a": 13.511, "b": 12.313, "c": 7.137, "beta": 101.11}, "sites": [["Na", "4e", 0, 0.2418, 0.25], ["Ag", "4e", 0, 0.5993, 0.25], ["Mg", "8f", 0.1967, 0.0899, 0.7954], ["Br", "8f", 0.1165, 0.4197, 0.127], ["Br", "8f", 0.1309, 0.2546, 0.6204], ["Br", "8f", 0.1284, 0.0767, 0.1026]], "relaxed_in": "r²SCAN+rVV10", "starting_structure": "a calculated one from the Alexandria database"}, "values": {"sites": {"Na": {"Vzz_1e21_V_per_m2": -0.42, "asymmetry": 0.16, "isotope": "23Na", "quadrupole_coupling_size_MHz": 1.07, "highest_NQR_line_MHz": 0.535}, "Ag": {"Vzz_1e21_V_per_m2": -0.66, "asymmetry": 0.45}, "Mg": {"Vzz_1e21_V_per_m2": -0.85, "asymmetry": 0.67, "isotope": "25Mg", "quadrupole_coupling_size_MHz": 4.08, "highest_NQR_line_MHz": 1.14}, "Br1": {"Vzz_1e21_V_per_m2": 13.0, "asymmetry": 0.52, "Vzz_axis": "towards a neighbouring Mg", "isotope": "79Br", "quadrupole_coupling_size_MHz": 96.8, "highest_NQR_line_MHz": 50.5}, "Br2": {"Vzz_1e21_V_per_m2": 14.9, "asymmetry": 0.58, "Vzz_axis": "at 15° to its shortest bond (to Mg)", "isotope": "79Br", "quadrupole_coupling_size_MHz": 111, "highest_NQR_line_MHz": 58.5}, "Br3": {"Vzz_1e21_V_per_m2": -16.8, "asymmetry": 0.53, "Vzz_axis": "at 89° to its shortest bond (to Mg)", "isotope": "79Br", "quadrupole_coupling_size_MHz": 126, "highest_NQR_line_MHz": 65.7}}}, "ground_state": {"method": "r²SCAN+rVV10", "program": "dft", "energy_above_hull_meV_per_atom": 77, "magnetic_order": "none"}, "notes_on_the_results": {"notes": ["By Löwdin's projections, Br1's p orbital along the axis of Vzz holds 1.84 electrons, and the two across it 1.93 each on average; Br2's p orbital along the axis of Vzz holds 1.83 electrons, and the two across it 1.94 each on average; Br3's p orbital along the axis of Vzz holds 1.98 electrons, and the two across it 1.88 each on average. These counts move charge from anions to cations, so they compare only between sites with like neighbours, and to about 0.03 electron. In our tests an imbalance of under 0.2 electron followed the gradient poorly."]}, "run_times": {"this_property": ["r²SCAN+rVV10 single point with electric field gradients (20 atoms, 75 k-points): 15 s on 16 vCPUs (Intel Xeon).", "r²SCAN+rVV10 single point (20 atoms, 75 k-points): 29 s on 16 vCPUs (Intel Xeon).", "Together these used 12 vCPU-minutes."]}}